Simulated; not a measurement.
{"formula": "TaNbMnRu", "space_group": "P4mm", "property": "plasma frequency and Fermi velocity", "method": {"name": "r²SCAN", "program": "The DFT code and BoltzTraP2 26.3.1", "known_error": "In our tests on 28 metals, its plasma frequencies missed the measured ones by 13% in the median and were mostly too high, most of all in the magnets Fe and FeSn, at 1.7 and 2.6 times the measured."}, "notes": ["BoltzTraP2 interpolated the bands from 312 irreducible k-points. The sums over the Fermi surface are at 300 K, without spin–orbit coupling. The plasma frequency is Drude's, unscreened. All electrons are taken to have one mean free path λ, which isn't calculated. Correlations that make electrons heavier are left out."], "values": {"plasma_frequency_eV": 4.05, "rms_fermi_velocity_1e5_m_per_s": 4.63, "resistivity_times_mean_free_path_1e-16_ohm_m2": 15.2, "lowest_plasma_frequency_eV": 3.11, "highest_plasma_frequency_eV": 4.44, "resistivity_times_mean_free_path_along_best_axis_1e-16_ohm_m2": 12.7, "resistivity_times_mean_free_path_along_worst_axis_1e-16_ohm_m2": 25.1}, "structure": {"cell": {"a": 3.086, "c": 6.272}, "sites": [["Ta", "1a", 0, 0, 0], ["Nb", "1a", 0, 0, 0.4744], ["Mn", "1b", 0.5, 0.5, 0.235], ["Ru", "1b", 0.5, 0.5, 0.7449]], "relaxed_in": "r²SCAN", "starting_structure": "a calculated one from the Alexandria database"}, "ground_state": {"method": "r²SCAN", "program": "dft", "energy_above_hull_meV_per_atom": 63, "magnetic_order": "none"}, "notes_on_the_results": {"notes": ["The plasma frequency is 4.44 eV in the ab plane and 3.11 along c, with a root mean square of 4.05. On their own k-mesh, these sums have 0.44 states per eV and atom at the Fermi level.", "The resistivity times λ is 12.7 × 10⁻¹⁶ Ω m² in the ab plane and 25.1 along c, with a harmonic mean of 15.2."]}, "run_times": {"this_property": ["r²SCAN single point with band energies, 3 runs (4 atoms, 810 k-points): from 15 s (bands at 126 k-points) to 18 s (bands at 320 k-points) on 4 vCPUs (AMD EPYC), summing to 49 s.", "BoltzTraP2, band interpolation and Boltzmann transport, 2 runs (4 atoms, 6 bands): 5 s (126 irreducible k-points) and 8 s (312 irreducible k-points) on 4 vCPUs (AMD EPYC).", "Together these used 4.1 vCPU-minutes."]}}